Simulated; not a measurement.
{"film": "amorphous In–Ga–Zn oxide (In:Ga:Zn = 2:1:3)", "defect": "one N in place of an O", "series": "N atoms in place of O in amorphous In–Ga–Zn oxide (In:Ga:Zn = 2:1:3), from site to site", "method": "Plane-wave PAW DFT in our DFT code, at the one k-point (¼, ¼, ¼) and at the film's own fixed lattice. r²SCAN found the structures, with the middle of a smooth cutoff at 330 eV in the searches and then at 540 eV. HSE06, DD-PBE0 and HISS are single points at those structures, at 510 eV. DD-PBE0 has 1/ε∞ = 0.26 of exact exchange, by the film's calculated ε∞, and HISS is a double range-separated hybrid. An even number of electrons was relaxed without spin, and then tested for a lower magnetic state in r²SCAN, but not in the hybrids. \"HSE06, relaxed\" is no single point, but has each structure converged again in HSE06. At each charge DFT relaxed starting structures about the site. Where a first round of those gave a form of the wanted sort, with an even number of electrons, a learned potential proposed more. The lowest form of that sort was taken, which needn't be the lowest in the cell. Where hops were searched, it then settled, step by step, into any lower minimum that it reaches with its charge kept, either over less than 0.2 eV or, if that minimum is no hop away, by a way no higher than its lowest hop. The film wasn't annealed about it. At −1 it's the ion N³⁻ at the chosen O's site, or within 2.5 Å of it. At 0 that N has one hole, and at +1 it's bonded to a neighbouring O, wherever the two then lie. A lone N with two holes, or one that is bonded to several O, wasn't searched. A single hole counts as trapped if two atoms have at least 0.45 of its spin in r²SCAN, by Hirshfeld's moments. r²SCAN tends to spread a hole, and to distort the film too little about it. It may find none where a hybrid would, and the hybrids' single points may bind one too weakly. That, or a missed form, would make the correlation energy U too low. A formation energy has the Fermi level at the same method's conduction edge, counts N from ½N₂ and O from ½O₂ at rest, and has Kumagai and Oba's correction for a charge's images. A level (q/q′) is the Fermi level at which those charges' lowest forms tie. Unless they say otherwise, levels are counted from the same method's conduction edge in the perfect cell, with its atoms at rest, so a positive one is in the band. The valence edge is that cell's highest filled level, and a level under it means that the holes would rather be in the band. Two charges' forms may lie at different places, and what is calculated from both then includes the energy of that move. The edges are from a 2×2×2 mesh through Γ. Electrons that spread over more than a quarter of the atoms are the band's, and give no value. Atoms' charges and spins, lengths and harmonic wavenumbers are r²SCAN's, the last with all but the defect's own atoms held. A free energy adds the ideal gases, those atoms' modes and an O₂'s spin states, less the chosen O's three modes for each O of the film that those atoms include or replace, and no other change in the film's vibrations or edges. To see whether the glass itself had relaxed, each of r²SCAN's forms was undone and relaxed, which can miss a gain. A form one hop away wasn't, and may include one. It's the end of a hop that was recorded, and others may end lower. In, Ga and Zn count as bonded to O, F or N within 2.65, 2.35 and 2.5 Å, and to Cl within 0.35 more. Two anions are bonded within 2.1 Å, or 2.3 with Cl. A metal's count of O leaves out an added O₂. Its bond to O is broken or made if it passes that length by 0.15 Å on both sides. Coordinates are in Å from the middle of the defect's anions, or from the O that has most of a lone hole, as are a form's distances to the chosen site and to other forms. The film's change leaves out any atom that is added or taken out, with its bonds.", "film's_making": "The film is modelled by 7 cubic, periodic and stoichiometric cells of 162 atoms, with no surface and no hydrogen of their own. A learned potential cooled each from a melt, at 10 K/ps from 1,900 to 700 K, at no pressure. 3 more of this film's cells were dropped for beginning to crystallise. r²SCAN relaxed the cells to zero pressure, though a cube keeps a shear stress of about 1 GPa, and aged them: it put a vacancy (neutral, and +2) or a proton at each O, or a hydride beside each metal atom, relaxed, undid that and relaxed again, and kept any form that was over 0.04 eV lower with no O–O or metal–metal bond. A wider search can still find lower ones. A sputtered or ALD film isn't made so, and its structure may differ.", "known_errors": "At 30 sites of ten such defects in three compositions, r²SCAN's search was repeated with up to twice the starts and other random shakes. Of their 55 forms, 51 kept their energy within 0.05 eV. The other four differed by 0.3 to 0.5 eV (20 to 35% of r²SCAN's mean gap), two each way, so a search can miss a lower form. In cells four times as large, relaxed again in r²SCAN at the lower cutoff and with no new search, 55 formation energies moved by 0.13 eV, and 39 levels by 0.12 (root mean squares; both about 9% of that gap). Those of charged added O, of two holes and of two trapped electrons moved by up to 0.5. At the same structures, 16 r²SCAN levels differed in VASP by 0.04 eV, and 47 formation energies by 0.08 (root mean squares; 3 and 6% of that gap). From each method's conduction edge, 27 two-electron levels of added O, and of N, F or Cl in an O's place, lay on average 0.60 eV higher in r²SCAN than in the RPA with G₀W₀'s edge, and 0.42 higher in HSE06 (20 and 14% of G₀W₀'s gap). DD-PBE0's and HISS's differed from the RPA's by 2 and 4% of it (root mean squares).", "lab_check": "No energy or level of this defect in an amorphous film was compared with a measurement, so those and their trends with composition are unchecked. In crystals, the enthalpies of making Zn₃N₂, GaN and InN from their metals' oxides and N₂, with O₂ given off, were compared with measured ones, at 298 K and with r²SCAN's harmonic modes. HSE06's were 8% too low (0.39 eV for each N; a root mean square), which misses our bar of 0.2 eV, DD-PBE0's 8%, r²SCAN's 6% and HISS's 3%. HSE06's changes between metals were off by 22% of the measured changes, within our bar of 50%. In crystalline ZnO, the (0/−1) level's depth under the conduction edge was compared with a measured optical threshold. HSE06's was 45% too shallow (0.95 eV), which misses our bar of 0.3 eV, r²SCAN's 72%, DD-PBE0's 30% and HISS's 27%, though a threshold can overstate a level's depth. There HSE06 puts most of the neutral form's hole on N, as is observed. The level's change between oxides is unchecked. HSE06's gap of amorphous InGaZnO₄ is 21% under measured ones, and DD-PBE0's and HISS's are 8 to 9% over.", "cell": {"atoms": "In24 Ga12 Zn36 O90", "side_Å": 12.63, "film's_density_g/cm³": 6.06}, "site": "cell 2, site 155 (InGaZn2), an O that was chosen at random, apart from its cell's others", "that_O_in_the_perfect_film": {"its_metals_(and_how_many_O_each_has)": "Ga at 1.86 Å (4 O), Zn at 1.99 Å (4 O), Zn at 2.07 Å (4 O), In at 2.24 Å (6 O)", "Bader_charge_e": -1.3, "electron's_potential_energy_over_the_mean_at_O_eV": -0.7, "atoms_within_3.5_Å_of_it_xyz": "O 0.00 0.00 0.00; Ga 0.72 0.69 -1.58; Zn -0.11 1.19 1.59; Zn -1.89 -0.48 -0.69; In 1.11 -1.63 1.07; O 0.79 -0.30 2.76; O 0.68 2.53 -1.43; O 2.56 0.47 -1.49; O -0.90 -2.40 1.60; O -2.25 1.15 -1.69; O 1.03 -2.91 -0.50; O -1.73 -2.16 -1.59; O 0.17 0.12 -3.23; O -2.09 1.61 1.96; O -3.26 -0.91 0.62; Zn -1.29 2.96 -1.19; O 1.16 2.57 2.03"}, "cell's_gap_eV": {"r²SCAN": 1.14, "HSE06": 2.24, "DD-PBE0": 3.03, "HISS": 3.15, "HSE06, relaxed": 2.3}, "calculated_static_permittivity_in_the_correction": 14.4, "charges": [{"charge": "+1", "starting_structures": "33, of which 2 shared their charge with a band, or had no bond to hold it", "it_is": "N bonded to an O", "bonds": ["O–N at 1.523 Å"], "its_anions": [{"atom": "O", "its_metals_(and_how_many_O_each_has)": "In at 2.20 Å (5 O), In at 2.31 Å (6 O)", "Bader_charge_e": -0.86}, {"atom": "N", "its_metals_(and_how_many_O_each_has)": "Ga at 1.89 Å (3 O), Zn at 1.96 Å (3 O), In at 2.18 Å (5 O)", "Bader_charge_e": -0.91}], "from_the_chosen_site_Å": 2.19, "film's_change": {"furthest_move": "Zn by 1.81 Å", "move_over_0.5_Å": "2 Zn, 7 O and 1 Ga", "bonds_broken": "2 In–O, 2 Ga–O and 2 Zn–O", "bonds_made": "2 In–O, 1 Ga–O and 2 Zn–O"}, "atoms_within_3.5_Å_xyz": "O 0.64 0.09 -0.40; N -0.64 -0.09 0.40; Ga -1.81 0.42 -0.99; Zn -0.40 0.89 2.08; In 0.80 2.29 -0.48; In -0.85 -1.92 1.57; In 0.82 -0.97 -2.45; O -1.27 2.24 -1.06; O 1.68 1.20 2.01; O 1.31 -1.91 1.72; O -1.37 -0.45 -2.56; Ga 2.49 -0.43 1.96; O 1.11 -2.80 -1.42; Zn 2.20 -2.71 0.15", "its_own_atoms'_wavenumbers_cm⁻¹": [772, 725, 532, 396, 329, 295], "formation_energy_eV": {"r²SCAN": 5.62, "HSE06": 5.79, "DD-PBE0": 6.16, "HISS": 6.49, "HSE06, relaxed": 5.79}, "of_which_the_images'_correction_in_r²SCAN_eV": 0.06, "to_add_for_a_free_energy_eV": {"against": "1 bar of N₂ and 0.2 bar of O₂"}}, {"charge": "0", "starting_structures": "8, of which 1 shared their charge with a band, or had no bond to hold it and 5 spread the hole over many atoms", "its_anions": [{"atom": "N", "its_metals_(and_how_many_O_each_has)": "Ga at 1.89 Å (3 O), Zn at 1.98 Å (3 O), Zn at 2.05 Å (3 O), In at 2.19 Å (5 O)", "Bader_charge_e": -1.29, "spin": 0.52}], "atoms_with_at_least_0.1_of_the_hole's_spin": [{"atom": "N", "its_metals_(and_how_many_O_each_has)": "Ga at 1.89 Å (3 O), Zn at 1.98 Å (3 O), Zn at 2.05 Å (3 O), In at 2.19 Å (5 O)", "Bader_charge_e": -1.29, "spin": 0.52, "is_the_defect's_own_atom": true}, {"atom": "O", "its_metals_(and_how_many_O_each_has)": "Zn at 1.89 Å (3 O), In at 2.06 Å (5 O), In at 2.08 Å (5 O)", "Bader_charge_e": -1.23, "spin": 0.12, "from_the_first_Å": 2.93, "is_the_defect's_own_atom": false}], "from_the_chosen_site_Å": 0.05, "film's_change": {"furthest_move": "O by 0.34 Å"}, "atoms_within_3.5_Å_xyz": "N 0.00 0.00 0.00; Ga 0.67 0.67 -1.63; Zn -0.21 1.16 1.58; Zn -1.91 -0.39 -0.64; In 1.09 -1.60 1.04; O 0.75 -0.32 2.79; O -1.50 -2.00 -1.52; O 0.64 2.53 -1.48; O 2.53 0.48 -1.55; O -0.95 -2.41 1.59; O -2.32 1.16 -1.72; O 0.13 0.14 -3.30; O 1.12 -3.14 -0.32; O -2.19 1.61 1.97; O 1.05 2.55 2.00; Zn -1.34 2.95 -1.21; O -3.32 -0.89 0.60", "formation_energy_eV": {"r²SCAN": 4.65, "HSE06": 4.87, "DD-PBE0": 4.89, "HISS": 5.01, "HSE06, relaxed": 4.84}}, {"charge": "−1", "starting_structures": "24", "it_is": "a nitride ion", "its_anions": [{"atom": "N", "its_metals_(and_how_many_O_each_has)": "Ga at 1.86 Å (3 O), Zn at 1.90 Å (2 O), Zn at 1.98 Å (3 O), In at 2.08 Å (4 O)", "Bader_charge_e": -1.55}], "from_the_chosen_site_Å": 0.11, "film's_change": {"furthest_move": "O by 0.78 Å", "move_over_0.5_Å": "1 O", "bonds_broken": "1 In–O, 1 Ga–O and 1 Zn–O", "bonds_made": "1 In–O"}, "atoms_within_3.5_Å_xyz": "N 0.00 0.00 0.00; Ga 0.78 0.65 -1.56; Zn -0.21 1.38 1.29; Zn -1.78 -0.56 -0.64; In 1.21 -1.45 0.86; O -2.21 1.16 -1.57; O 0.79 2.52 -1.49; O 2.64 0.41 -1.47; O -0.85 -2.49 1.57; O 0.26 0.06 -3.22; O -1.69 -2.29 -1.56; O -2.11 1.63 1.94; O 1.17 -3.11 -0.36; Zn -1.24 2.92 -1.18; O 1.15 2.50 1.98; O 1.47 -0.83 2.94; O -3.23 -0.97 0.62", "its_own_atoms'_wavenumbers_cm⁻¹": [681, 611, 558], "formation_energy_eV": {"r²SCAN": 3.54, "HSE06": 3.35, "DD-PBE0": 3.03, "HISS": 3.16, "HSE06, relaxed": 3.31}, "of_which_the_images'_correction_in_r²SCAN_eV": 0.1, "to_add_for_a_free_energy_eV": {"against": "1 bar of N₂ and 0.2 bar of O₂", "100 °C": -0.04}}], "between_the_charges'_forms_in_r²SCAN_Å": {"+1 and 0": 2.1, "+1 and −1": 2.3, "0 and −1": 0.1}, "levels_from_the_conduction_edge_eV": {"(+1/−1)": {"r²SCAN": -1.04, "HSE06": -1.22, "DD-PBE0": -1.56, "HISS": -1.67, "HSE06, relaxed": -1.24}, "(+1/0)": {"r²SCAN": -0.97, "HSE06": -0.92, "DD-PBE0": -1.27, "HISS": -1.48, "HSE06, relaxed": -0.95}, "(0/−1)": {"r²SCAN": -1.11, "HSE06": -1.51, "DD-PBE0": -1.86, "HISS": -1.85, "HSE06, relaxed": -1.53}}, "those_levels_over_the_valence_edge_eV": {"(+1/−1)": {"r²SCAN": 0.1, "HSE06": 1.03, "DD-PBE0": 1.47, "HISS": 1.48, "HSE06, relaxed": 1.06}, "(+1/0)": {"r²SCAN": 0.16, "HSE06": 1.32, "DD-PBE0": 1.76, "HISS": 1.67, "HSE06, relaxed": 1.35}, "(0/−1)": {"r²SCAN": 0.03, "HSE06": 0.73, "DD-PBE0": 1.17, "HISS": 1.3, "HSE06, relaxed": 0.77}}, "correlation_energy_U,_the_second_electron's_level_less_the_first's_eV": {"r²SCAN": -0.13, "HSE06": -0.59, "DD-PBE0": -0.59, "HISS": -0.37, "HSE06, relaxed": -0.58}, "stablest_of_these_charges_at_the_conduction_edge,_before_any_hop": {"r²SCAN": "−1", "HSE06": "−1", "DD-PBE0": "−1", "HISS": "−1", "HSE06, relaxed": "−1"}, "those_methods_agree_on_it": true, "formation_energy_of_this_site's_bare_vacancy,_before_any_settling_elsewhere,_by_charge_eV": {"0": {"r²SCAN": 3.4, "HSE06": 3.22, "DD-PBE0": 3.27, "HISS": 3.73, "HSE06, relaxed": 3.13}}, "energy_of_filling_it_from_½N₂,_with_electrons_at_the_conduction_edge_eV": {"from charge 0 to −1": {"r²SCAN": 0.14, "HSE06": 0.13, "DD-PBE0": -0.25, "HISS": -0.57, "HSE06, relaxed": 0.19}}, "repeats": [{"method": "Exact exchange with RPA correlation in our DFT code, on r²SCAN's orbitals, with a screening cutoff of 200 eV and at the same k-point and structures. The program warns of so coarse a mesh, but in one InGaZnO₄ cell a 2×2×2 one moved a level and two barriers of vacancies or H by under 0.01 eV (about 1% of a barrier). The gap and the edge are G₀W₀'s, on r²SCAN, with a 2×2×2 mesh and a screening cutoff of 100 eV, and the images' correction is r²SCAN's.", "cell's_gap_eV": 2.64, "level_(+1/−1)_from_the_conduction_edge_eV": -1.63}], "note_on_the_runs": "A run of rough relaxations has up to four, with the time of all and the steps of the longest.", "run_times": ["rough r²SCAN relaxations of a search, in our DFT code, 39 runs (162 atoms): 99 to 1,772 s each on 4 vCPUs (AMD EPYC, Intel Xeon).", "relaxations with a learned potential, and not DFT, 2 runs (162 atoms): 5 to 8 s each on one shared H100.", "r²SCAN relaxation and single point, in our DFT code, 4 runs (162 atoms): 172 to 934 s each on 8 vCPUs (AMD EPYC, Intel Xeon).", "single points in HSE06, DD-PBE0, HISS, with the search for lower states, in our DFT code, 3 runs (162 atoms): 38 to 120 s each on one H100.", "HSE06 relaxation and single point, in our DFT code, 3 runs (162 atoms): 27 to 46 s each on one H100.", "r²SCAN force constants by finite differences, in our DFT code, 3 runs (162 atoms): 166 to 679 s each on 8 vCPUs (AMD EPYC).", "the molecule N₂ in each method, with its modes, in our DFT code (2 atoms): 130 s on 8 vCPUs (AMD EPYC).", "the molecule O₂ in each method, in our DFT code (2 atoms): 46 s on one H200.", "single point with r²SCAN, then GW, in our DFT code (162 atoms): 42 s on one H100.", "single point with r²SCAN, then the RPA, in our DFT code, 2 runs (162 atoms): 85 to 89 s each on one H100.", "rough r²SCAN relaxations of a search, in our DFT code (162 atoms): 32 s on 8 vCPUs (AMD EPYC).", "single points in HSE06, DD-PBE0, HISS, with the search for lower states, in our DFT code (162 atoms): 574 s on 16 vCPUs (AMD EPYC).", "HSE06 relaxation and single point, in our DFT code (162 atoms): 355 s on 16 vCPUs (AMD EPYC).", "single points in r²SCAN, HSE06, DD-PBE0, HISS, with the search for lower states, in our DFT code (162 atoms): 3,157 s on 32 vCPUs (Intel Xeon).", "single points in HSE06, with the search for lower states, in our DFT code (162 atoms): 38 s on one H100."]}